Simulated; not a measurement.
{"formula": "K3Ho(PO4)2", "space_group": "P2_1/m", "property": "surface energy and band edges", "of": {"face": "(1 0 -1)", "termination": "3 O, with K at 0.11 Å beneath it as cut"}, "method": {"name": "r²SCAN on a slab, with HSE06 for the band edges that are marked so", "program": "our DFT code", "known_error": "In our tests on ten faces, ionisation energies were on average 0.4 eV off in HSE06 and 0.8 in r²SCAN, and up to 1.1 and 1.7 too low (MgO), and seven faces' affinities 0.3 and 0.4 eV off on average, and up to 0.9 and 1.2; the surface energy is untested."}, "notes": ["The band edges are the crystal's own, and leave out the face's states in the gap.", "The cut breaks 30.2 K–O (2.73 to 3.26 Å) and 3.0 Ho–O (2.40 Å) bonds per nm², for the two new faces together.", "The band edges leave out the 4f levels of Ho, which may really lie in the gap and set the ionisation energy or the affinity.", "The slab is bare and stoichiometric. A learned potential (PET-OMat) chose its cut and starting positions, from which r²SCAN relaxed it, with its middle held. A reconstruction may have been missed.", "The remaining notes are on the crystal's structure and ground state.", "Ho is calculated as trivalent, with its 4f electrons held in the core, so their moment and levels are left out. Its PAW file is pslibrary's, regenerated with an added f projector that was set by agreement with VASP.", "The gap in r²SCAN is usually too narrow, but the 4f levels that are left out, above all Pr's and Tb's, can really lie inside a wide gap, and make the real one narrower still."], "caution": "Some of these results are doubtful; see the notes after them.", "values": {"surface_energy_J_per_m2": 0.46, "ionisation_energy_eV": 5.65, "electron_affinity_eV": -0.35, "ionisation_energy_hse06_eV": 6.46, "electron_affinity_hse06_eV": -0.58, "gap_at_face_eV": 4.57, "filled_surface_states_above_valence_top_eV": 0.25, "empty_surface_states_below_conduction_bottom_eV": 1.18, "tensile_surface_stress_averaged_over_directions_N_per_m": 1.1, "outer_atoms_move_out_from_slab_middle_A": {"O": -0.05}}, "structure": {"cell": {"a": 7.363, "b": 5.608, "c": 9.327, "beta": 90.79}, "sites": [["K", "2e", 0.0041, 0.25, 0.1909], ["K", "2e", 0.2975, 0.25, 0.9192], ["K", "2e", 0.8652, 0.25, 0.5884], ["Ho", "2e", 0.5066, 0.25, 0.2888], ["P", "2e", 0.316, 0.25, 0.5729], ["P", "2e", 0.728, 0.25, 0.9096], ["O", "2e", 0.2171, 0.25, 0.4253], ["O", "2e", 0.5193, 0.25, 0.5391], ["O", "2e", 0.6697, 0.25, 0.0682], ["O", "2e", 0.9344, 0.25, 0.8971], ["O", "4f", 0.2646, 0.0257, 0.66], ["O", "4f", 0.3505, 0.5256, 0.166]], "relaxed_in": "r²SCAN", "starting_structure": "a calculated one from the Materials Project", "slab": {"atoms": 84, "thickness_A": 17.5, "surface_cell": {"a": 5.61, "b": 11.8, "gamma": 90.0}}}, "ground_state": {"method": "r²SCAN", "program": "our DFT code", "energy_above_hull_meV_per_atom": 0, "magnetic_order_without_4f_moments": "none"}, "notes_on_the_results": {"notes": ["The lowest of the face's empty states lies only 0.83 eV under the vacuum level, and so may reach well outside the face."]}, "run_times": {"this_property": ["The learned potential PET-OMat, first guess at the structure, which DFT may not use (28 atoms): 11 s on 4 vCPUs (AMD EPYC).", "The learned potential PET-OMat, screening and relaxations of candidate slabs, 3 runs (at most 128 atoms): from 3.0 min (1 face) to 42 min (14 faces) on 16 vCPUs, summing to 57 min.", "Our DFT code, r²SCAN relaxation in a fixed cell, 5 runs (cell with vacuum): from 22 s (56 atoms, 6 k-points, 5 steps) to 63 s (84 atoms, 6 k-points, 7 steps) on 16 vCPUs (Intel Xeon), summing to 3.1 min.", "Our DFT code, r²SCAN relaxation in a fixed cell (56 atoms, 9 k-points, cell with vacuum, 9 steps): 70 s on 4 vCPUs (AMD EPYC 9R45).", "Our DFT code, r²SCAN single point, 7 runs (cell with vacuum): from 13 s (56 atoms, 6 k-points) to 94 s (84 atoms, 12 k-points) on 16 vCPUs, summing to 4.3 min.", "Our DFT code, r²SCAN single point, 5 runs: from 24 s (28 atoms, 36 k-points) to 93 s (56 atoms, 12 k-points, cell with vacuum) on 4 vCPUs, summing to 3.6 min.", "Our DFT code, r²SCAN single point with band energies, 3 runs (84 atoms, cell with vacuum): from 46 s (12 k-points, bands at 18 k-points) to 2.3 min (8 k-points, bands at 18 k-points) on 16 vCPUs, summing to 4.1 min.", "Our DFT code, r²SCAN single point with band energies, 2 runs (28 atoms, 18 k-points, bands at 1 k-point): 15 to 16 s each on 4 vCPUs (Intel Xeon).", "Our DFT code, HSE06 single point with band energies (28 atoms, 18 k-points, bands at 2 k-points): 2.1 min on 16 vCPUs (Intel Xeon).", "Our DFT code, HSE06 single point, 3 runs (56 atoms, 6 k-points, cell with vacuum): 14 to 27 min each on 16 vCPUs, summing to 56 min.", "Together these used 34 vCPU-hours.", "These runs were for 3 cuts of its faces together."]}}